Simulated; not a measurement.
{"material": "amorphous B₀.₆Sc₀.₄O₁.₅ on 4H-SiC", "family": "amorphous insulators on GaN and silicon carbide", "design": {"channel": "4H-SiC", "host": "B", "guest": "Sc", "share": 0.4, "nitrogen": 0}, "what": "one periodic stack of amorphous B₀.₆Sc₀.₄O₁.₅ and 4H-SiC(0001), with two interfaces", "formula": "Sc18B26C120H24O78Si120", "method": "Quenched from the melt with the learned potential PET-MAD, and partly relaxed in r²SCAN with the channel's inner planes held. The barriers use this stack's line-up, HSE06 edges for the channel, and dielectric-dependent PBE0 edges for the vibrating glass. The channel is two mirrored halves, whose backs are capped with hydrogen and face each other across a gap.", "check_against_measurements": {"summary": "Barriers for holes were compared with 18 photoemission values from three groups, mostly of simple oxides on GaN. A change of insulator within one group's values was 0.63 eV off, against 1.03 eV for predicting no change, but among the metal oxides alone it was hardly better than predicting no change. Barriers for electrons failed the same check (1.6 eV off, no better than no change), and oxynitrides, the interface's own dipole and the other properties are unchecked.", "properties": {"barrier for holes": {"bar": "missed, with an error in a change of 0.63 eV, where 0.5 was allowed and predicting no change gives 1.03", "least_change_taken_as_resolved": "0.65 eV"}}, "failed": {"barrier for electrons": "an error in a change of 1.63 eV, against a bar of 0.50 and 1.60 for predicting no change"}}, "known_limit": "Against 12 measured cases on GaN and SiC, ten of this method's conduction edges were within about 0.8 eV, as often high as low. MgO's was about 3 eV too low, and that of an oxide of Al and Ti 1.5 eV too high. So a change in the barrier for electrons between insulators was no better than predicting none.", "caveats": ["By our own rule, a cell is partly crystallised if its cations' strongest Bragg peak is over half a perfect crystal's. Glassy ones have 0.15 to 0.4 of it, and some lie between.", "The hybrid's gaps of these glasses can miss those of real films by about 2 eV either way. Silica's is 9.9 eV against a measured 8.9 (Afanas'ev and Stesmans, 2000), and MgO's barriers on GaN are 2.3 eV for holes and 0.1 for electrons, against a measured 1.2 and 2.8 (Supardan and colleagues, 2019)."], "quench_ps": 14.4, "partly_crystallised": false, "strongest_bragg_peak_of_the_cations": 0.152, "barriers_ev": {"electrons": 2.185, "holes": 2.431}, "r2scan_gap_at_one_k_point_ev": 2.951, "largest_force_left_ev_angstrom": 0.067, "structure_from_learned_potential": {"lattice_angstrom": [[9.228, 5.328, 0.0], [-9.228, 5.328, 0.0], [0.0, 0.0, 44.22]], "sites_fractional": [["Si", 0.9988, 0.4994, 0.6175], ["Si", 0.1642, 0.8351, 0.6217], ["Si", 0.9919, 0.9986, 0.6208], ["Si", 0.1587, 0.3271, 0.6203], ["Si", 0.3215, 0.659, 0.6199], ["Si", 0.3306, 0.1669, 0.6199], ["Si", 0.494, 0.4994, 0.6199], ["Si", 0.6624, 0.8323, 0.6209], ["Si", 0.4958, 0.0011, 0.6212], ["Si", 0.6643, 0.3349, 0.6169], ["Si", 0.8279, 0.6611, 0.6184], ["Si", 0.8276, 0.1643, 0.6212], ["C", 0.1635, 0.6691, 0.6053], ["C", 0.3293, 0.999, 0.6062], ["C", 0.1617, 0.1628, 0.6058], ["C", 0.327, 0.4966, 0.6058], ["C", 0.4928, 0.8292, 0.6074], ["C", 0.4973, 0.3347, 0.6049], ["C", 0.6632, 0.6659, 0.606], ["C", 0.8269, 0.9984, 0.6055], ["C", 0.6632, 0.1666, 0.6058], ["C", 0.8325, 0.4994, 0.6042], ["C", 0.9954, 0.8311, 0.6072], ["C", 0.9944, 0.3304, 0.6053], ["Si", 0.1669, 0.6679, 0.5627], ["Si", 0.3325, 0.9995, 0.5634], ["Si", 0.1656, 0.1659, 0.5632], ["Si", 0.3322, 0.4993, 0.563], ["Si", 0.4986, 0.8324, 0.5637], ["Si", 0.4991, 0.3335, 0.5625], ["Si", 0.6661, 0.6669, 0.5629], ["Si", 0.8323, 0.9999, 0.5631], ["Si", 0.6662, 0.1663, 0.563], ["Si", 0.8334, 0.5, 0.5619], ["Si", 0.9996, 0.8333, 0.5634], ["Si", 0.9988, 0.3321, 0.5628], ["C", 0.1667, 0.5, 0.5487], ["C", 0.3333, 0.8333, 0.5487], ["C", 0.1667, 1.0, 0.5487], ["C", 0.3333, 0.3333, 0.5487], ["C", 0.5, 0.6667, 0.5487], ["C", 0.5, 0.1667, 0.5487], ["C", 0.6667, 0.5, 0.5487], ["C", 0.8333, 0.8333, 0.5487], ["C", 0.6667, 1.0, 0.5487], ["C", 0.8333, 0.3333, 0.5487], ["C", 0.0, 0.6667, 0.5487], ["C", 0.0, 0.1667, 0.5487], ["Si", 0.1667, 0.5, 0.5058], ["Si", 0.3333, 0.8333, 0.5058], ["Si", 0.1667, 1.0, 0.5058], ["Si", 0.3333, 0.3333, 0.5058], ["Si", 0.5, 0.6667, 0.5058], ["Si", 0.5, 0.1667, 0.5058], ["Si", 0.6667, 0.5, 0.5058], ["Si", 0.8333, 0.8333, 0.5058], ["Si", 0.6667, 1.0, 0.5058], ["Si", 0.8333, 0.3333, 0.5058], ["Si", 0.0, 0.6667, 0.5058], ["Si", 0.0, 0.1667, 0.5058], ["C", 0.1667, 0.6667, 0.4916], ["C", 0.3333, 0.0, 0.4916], ["C", 0.1667, 0.1667, 0.4916], ["C", 0.3333, 0.5, 0.4916], ["C", 0.5, 0.8333, 0.4916], ["C", 0.5, 0.3333, 0.4916], ["C", 0.6667, 0.6667, 0.4916], ["C", 0.8333, 0.0, 0.4916], ["C", 0.6667, 0.1667, 0.4916], ["C", 0.8333, 0.5, 0.4916], ["C", 0.0, 0.8333, 0.4916], ["C", 0.0, 0.3333, 0.4916], ["Si", 0.1667, 0.6667, 0.4489], ["Si", 0.3333, 0.0, 0.4489], ["Si", 0.1667, 0.1667, 0.4489], ["Si", 0.3333, 0.5, 0.4489], ["Si", 0.5, 0.8333, 0.4489], ["Si", 0.5, 0.3333, 0.4489], ["Si", 0.6667, 0.6667, 0.4489], ["Si", 0.8333, 0.0, 0.4489], ["Si", 0.6667, 0.1667, 0.4489], ["Si", 0.8333, 0.5, 0.4489], ["Si", 0.0, 0.8333, 0.4489], ["Si", 0.0, 0.3333, 0.4489], ["C", 1.0, 0.5, 0.4348], ["C", 0.1667, 0.8333, 0.4348], ["C", 0.0, 0.0, 0.4348], ["C", 0.1667, 0.3333, 0.4348], ["C", 0.3333, 0.6667, 0.4348], ["C", 0.3333, 0.1667, 0.4348], ["C", 0.5, 0.5, 0.4348], ["C", 0.6667, 0.8333, 0.4348], ["C", 0.5, 1.0, 0.4348], ["C", 0.6667, 0.3333, 0.4348], ["C", 0.8333, 0.6667, 0.4348], ["C", 0.8333, 0.1667, 0.4348], ["Si", 1.0, 0.5, 0.392], ["Si", 0.1667, 0.8333, 0.392], ["Si", 0.0, 0.0, 0.392], ["Si", 0.1667, 0.3333, 0.392], ["Si", 0.3333, 0.6667, 0.392], ["Si", 0.3333, 0.1667, 0.392], ["Si", 0.5, 0.5, 0.392], ["Si", 0.6667, 0.8333, 0.392], ["Si", 0.5, 1.0, 0.392], ["Si", 0.6667, 0.3333, 0.392], ["Si", 0.8333, 0.6667, 0.392], ["Si", 0.8333, 0.1667, 0.392], ["C", 0.1667, 0.6667, 0.3777], ["C", 0.3333, 0.0, 0.3777], ["C", 0.1667, 0.1667, 0.3777], ["C", 0.3333, 0.5, 0.3777], ["C", 0.5, 0.8333, 0.3777], ["C", 0.5, 0.3333, 0.3777], ["C", 0.6667, 0.6667, 0.3777], ["C", 0.8333, 0.0, 0.3777], ["C", 0.6667, 0.1667, 0.3777], ["C", 0.8333, 0.5, 0.3777], ["C", 0.0, 0.8333, 0.3777], ["C", 0.0, 0.3333, 0.3777], ["H", 0.1667, 0.6667, 0.3535], ["H", 0.3333, 0.0, 0.3535], ["H", 0.1667, 0.1667, 0.3535], ["H", 0.3333, 0.5, 0.3535], ["H", 0.5, 0.8333, 0.3535], ["H", 0.5, 0.3333, 0.3535], ["H", 0.6667, 0.6667, 0.3535], ["H", 0.8333, 0.0, 0.3535], ["H", 0.6667, 0.1667, 0.3535], ["H", 0.8333, 0.5, 0.3535], ["H", 0.0, 0.8333, 0.3535], ["H", 0.0, 0.3333, 0.3535], ["Si", 0.0001, 0.5037, 0.9983], ["Si", 0.1658, 0.8332, 0.0008], ["Si", 0.0011, 0.0029, 0.9995], ["Si", 0.1718, 0.3384, 0.9971], ["Si", 0.3391, 0.6796, 1.0], ["Si", 0.3379, 0.1648, 0.9988], ["Si", 0.507, 0.5047, 0.9996], ["Si", 0.6708, 0.8348, 0.0008], ["Si", 0.5035, 0.0033, 0.0028], ["Si", 0.669, 0.3426, 0.0004], ["Si", 0.8328, 0.6677, 0.0018], ["Si", 0.8354, 0.1687, 0.9993], ["C", 0.1673, 0.6668, 0.0139], ["C", 0.3343, 0.9993, 0.0151], ["C", 0.1712, 0.1706, 0.0126], ["C", 0.3381, 0.5075, 0.0114], ["C", 0.5055, 0.8377, 0.0153], ["C", 0.4998, 0.3345, 0.0141], ["C", 0.668, 0.6693, 0.0157], ["C", 0.8353, 0.0035, 0.0141], ["C", 0.6699, 0.1733, 0.0133], ["C", 0.8366, 0.5023, 0.0151], ["C", 0.0002, 0.8355, 0.0144], ["C", 0.0029, 0.3364, 0.0122], ["Si", 0.1664, 0.6662, 0.0568], ["Si", 0.3331, 0.9999, 0.0573], ["Si", 0.1677, 0.1677, 0.056], ["Si", 0.334, 0.5012, 0.0559], ["Si", 0.5007, 0.8335, 0.0576], ["Si", 0.4996, 0.3333, 0.0568], ["Si", 0.6667, 0.667, 0.0575], ["Si", 0.8339, 0.0007, 0.0568], ["Si", 0.6676, 0.1684, 0.0569], ["Si", 0.8341, 0.5002, 0.0572], ["Si", 1.0, 0.8338, 0.057], ["Si", 0.0008, 0.3339, 0.056], ["C", 0.1667, 0.5, 0.0711], ["C", 0.3333, 0.8333, 0.0711], ["C", 0.1667, 1.0, 0.0711], ["C", 0.3333, 0.3333, 0.0711], ["C", 0.5, 0.6667, 0.0711], ["C", 0.5, 0.1667, 0.0711], ["C", 0.6667, 0.5, 0.0711], ["C", 0.8333, 0.8333, 0.0711], ["C", 0.6667, 1.0, 0.0711], ["C", 0.8333, 0.3333, 0.0711], ["C", 0.0, 0.6667, 0.0711], ["C", 0.0, 0.1667, 0.0711], ["Si", 0.1667, 0.5, 0.1139], ["Si", 0.3333, 0.8333, 0.1139], ["Si", 0.1667, 1.0, 0.1139], ["Si", 0.3333, 0.3333, 0.1139], ["Si", 0.5, 0.6667, 0.1139], ["Si", 0.5, 0.1667, 0.1139], ["Si", 0.6667, 0.5, 0.1139], ["Si", 0.8333, 0.8333, 0.1139], ["Si", 0.6667, 1.0, 0.1139], ["Si", 0.8333, 0.3333, 0.1139], ["Si", 0.0, 0.6667, 0.1139], ["Si", 0.0, 0.1667, 0.1139], ["C", 0.1667, 0.6667, 0.1281], ["C", 0.3333, 0.0, 0.1281], ["C", 0.1667, 0.1667, 0.1281], ["C", 0.3333, 0.5, 0.1281], ["C", 0.5, 0.8333, 0.1281], ["C", 0.5, 0.3333, 0.1281], ["C", 0.6667, 0.6667, 0.1281], ["C", 0.8333, 0.0, 0.1281], ["C", 0.6667, 0.1667, 0.1281], ["C", 0.8333, 0.5, 0.1281], ["C", 0.0, 0.8333, 0.1281], ["C", 0.0, 0.3333, 0.1281], ["Si", 0.1667, 0.6667, 0.1708], ["Si", 0.3333, 0.0, 0.1708], ["Si", 0.1667, 0.1667, 0.1708], ["Si", 0.3333, 0.5, 0.1708], ["Si", 0.5, 0.8333, 0.1708], ["Si", 0.5, 0.3333, 0.1708], ["Si", 0.6667, 0.6667, 0.1708], ["Si", 0.8333, 0.0, 0.1708], ["Si", 0.6667, 0.1667, 0.1708], ["Si", 0.8333, 0.5, 0.1708], ["Si", 0.0, 0.8333, 0.1708], ["Si", 0.0, 0.3333, 0.1708], ["C", 1.0, 0.5, 0.1849], ["C", 0.1667, 0.8333, 0.1849], ["C", 0.0, 0.0, 0.1849], ["C", 0.1667, 0.3333, 0.1849], ["C", 0.3333, 0.6667, 0.1849], ["C", 0.3333, 0.1667, 0.1849], ["C", 0.5, 0.5, 0.1849], ["C", 0.6667, 0.8333, 0.1849], ["C", 0.5, 1.0, 0.1849], ["C", 0.6667, 0.3333, 0.1849], ["C", 0.8333, 0.6667, 0.1849], ["C", 0.8333, 0.1667, 0.1849], ["Si", 1.0, 0.5, 0.2278], ["Si", 0.1667, 0.8333, 0.2278], ["Si", 0.0, 0.0, 0.2278], ["Si", 0.1667, 0.3333, 0.2278], ["Si", 0.3333, 0.6667, 0.2278], ["Si", 0.3333, 0.1667, 0.2278], ["Si", 0.5, 0.5, 0.2278], ["Si", 0.6667, 0.8333, 0.2278], ["Si", 0.5, 1.0, 0.2278], ["Si", 0.6667, 0.3333, 0.2278], ["Si", 0.8333, 0.6667, 0.2278], ["Si", 0.8333, 0.1667, 0.2278], ["C", 0.1667, 0.6667, 0.242], ["C", 0.3333, 0.0, 0.242], ["C", 0.1667, 0.1667, 0.242], ["C", 0.3333, 0.5, 0.242], ["C", 0.5, 0.8333, 0.242], ["C", 0.5, 0.3333, 0.242], ["C", 0.6667, 0.6667, 0.242], ["C", 0.8333, 0.0, 0.242], ["C", 0.6667, 0.1667, 0.242], ["C", 0.8333, 0.5, 0.242], ["C", 0.0, 0.8333, 0.242], ["C", 0.0, 0.3333, 0.242], ["H", 0.1667, 0.6667, 0.2662], ["H", 0.3333, 0.0, 0.2662], ["H", 0.1667, 0.1667, 0.2662], ["H", 0.3333, 0.5, 0.2662], ["H", 0.5, 0.8333, 0.2662], ["H", 0.5, 0.3333, 0.2662], ["H", 0.6667, 0.6667, 0.2662], ["H", 0.8333, 0.0, 0.2662], ["H", 0.6667, 0.1667, 0.2662], ["H", 0.8333, 0.5, 0.2662], ["H", 0.0, 0.8333, 0.2662], ["H", 0.0, 0.3333, 0.2662], ["B", 0.1164, 0.8396, 0.8809], ["Sc", 0.8345, 0.7468, 0.8362], ["O", 0.2912, 0.4716, 0.8052], ["O", 0.9604, 0.2786, 0.7202], ["B", 0.123, 0.9775, 0.8365], ["Sc", 0.8101, 0.1087, 0.7491], ["O", 0.2474, 0.3226, 0.9108], ["O", 0.4548, 0.8097, 0.7047], ["O", 0.7312, 0.9868, 0.9226], ["B", 0.8798, 0.7057, 0.7717], ["O", 0.7211, 0.7616, 0.9161], ["B", 0.3195, 0.2602, 0.899], ["O", 0.7189, 0.8332, 0.825], ["O", 0.7641, 0.6467, 0.8745], ["O", 0.143, 0.4535, 0.8472], ["O", 0.955, 0.0323, 0.7682], ["O", 0.4571, 0.8587, 0.8185], ["O", 0.3505, 0.7297, 0.9631], ["Sc", 0.6367, 0.9921, 0.6863], ["O", 0.2846, 0.1206, 0.9073], ["B", 0.0483, 0.0301, 0.7875], ["O", 0.574, 0.7315, 0.7801], ["O", 0.9987, 0.9992, 0.963], ["O", 0.5014, 0.1532, 0.876], ["O", 0.4358, 0.1575, 0.7776], ["O", 0.92, 0.4782, 0.7259], ["O", 0.5712, 0.3386, 0.8368], ["O", 0.6069, 0.65, 0.711], ["O", 0.386, 0.8524, 0.7549], ["B", 0.4113, 0.8658, 0.9501], ["O", 0.7245, 0.475, 0.7002], ["O", 0.9956, 0.8228, 0.6953], ["O", 0.0116, 0.5101, 0.6549], ["O", 0.1345, 0.136, 0.7163], ["O", 0.2116, 0.5193, 0.9226], ["B", 0.7525, 0.1119, 0.9358], ["O", 0.6716, 0.3739, 0.9632], ["O", 0.2609, 0.0233, 0.8293], ["O", 0.3756, 0.8869, 0.922], ["O", 0.7023, 0.1951, 0.9218], ["Sc", 0.8306, 0.4196, 0.9281], ["O", 0.0573, 0.909, 0.8633], ["Sc", 0.0553, 0.9325, 0.735], ["B", 0.9084, 0.3278, 0.8012], ["O", 0.3484, 0.6252, 0.7407], ["O", 0.1769, 0.0381, 0.7745], ["B", 0.1525, 0.4124, 0.8195], ["O", 0.2093, 0.7982, 0.8691], ["O", 0.667, 0.8284, 0.9641], ["Sc", 0.6542, 0.3118, 0.799], ["O", 0.0225, 0.7368, 0.7739], ["Sc", 0.9973, 0.1623, 0.6843], ["B", 0.7825, 0.4566, 0.7281], ["B", 0.0635, 0.6947, 0.8006], ["O", 0.5089, 0.0127, 0.6573], ["O", 0.8167, 0.9852, 0.7095], ["B", 0.3464, 0.3868, 0.7928], ["O", 0.6781, 0.9798, 0.7902], ["O", 0.139, 0.3173, 0.6564], ["O", 0.3456, 0.1805, 0.6562], ["O", 0.3887, 0.2055, 0.7197], ["Sc", 0.4795, 0.3333, 0.6822], ["O", 0.5395, 0.51, 0.9632], ["O", 0.811, 0.2605, 0.7782], ["B", 0.1362, 0.8616, 0.6876], ["O", 0.8219, 0.1542, 0.6582], ["O", 0.0222, 0.9847, 0.8175], ["Sc", 0.791, 0.8014, 0.6898], ["Sc", 0.1514, 0.6645, 0.9268], ["O", 0.8056, 0.643, 0.9655], ["O", 0.7018, 0.4352, 0.7526], ["O", 0.0751, 0.8134, 0.9101], ["O", 0.8111, 0.63, 0.6566], ["O", 0.9765, 0.527, 0.8975], ["B", 0.7542, 0.4963, 0.6699], ["B", 0.3106, 0.1463, 0.7874], ["O", 0.4497, 0.4377, 0.7724], ["Sc", 0.3973, 0.9733, 0.8478], ["B", 0.2161, 0.4015, 0.931], ["B", 0.6622, 0.841, 0.799], ["O", 0.3443, 0.1401, 0.9622], ["O", 0.1806, 0.3448, 0.9606], ["B", 0.1373, 0.5441, 0.67], ["O", 0.6971, 0.5228, 0.9211], ["O", 0.1298, 0.5109, 0.6999], ["B", 0.9994, 0.4186, 0.7158], ["O", 0.1627, 0.8295, 0.964], ["O", 0.7757, 0.6414, 0.7932], ["Sc", 0.3551, 0.6872, 0.786], ["O", 0.4906, 0.5009, 0.6569], ["O", 0.5047, 0.9942, 0.965], ["O", 0.8483, 0.754, 0.7457], ["O", 0.2784, 0.6208, 0.6575], ["B", 0.5759, 0.9874, 0.8084], ["O", 0.8714, 0.398, 0.8222], ["O", 0.2289, 0.9199, 0.7119], ["Sc", 0.0318, 0.5504, 0.8527], ["B", 0.5039, 0.2771, 0.8626], ["Sc", 0.6218, 0.5981, 0.7551], ["B", 0.2777, 0.2368, 0.7161], ["Sc", 0.4085, 0.589, 0.6962], ["O", 0.0369, 0.325, 0.801], ["B", 0.7281, 0.6472, 0.9032], ["O", 0.2851, 0.2466, 0.8027], ["O", 0.6607, 0.8295, 0.6581], ["O", 0.6764, 0.3655, 0.6547], ["Sc", 0.1427, 0.9827, 0.9394], ["Sc", 0.4288, 0.0481, 0.7364], ["O", 0.1625, 0.6522, 0.8013], ["B", 0.6734, 0.5241, 0.9536], ["O", 0.8299, 0.167, 0.9622], ["O", 0.5834, 0.1079, 0.8192], ["O", 0.631, 0.094, 0.7256], ["O", 0.9928, 0.5123, 0.9608], ["B", 0.7119, 0.8578, 0.9346], ["O", 0.4295, 0.3333, 0.8785], ["O", 0.1709, 0.837, 0.6589], ["O", 0.9954, 0.6933, 0.8268], ["B", 0.3958, 0.767, 0.7327], ["O", 0.9747, 0.9949, 0.6572], ["O", 0.3301, 0.3757, 0.7059], ["Sc", 0.4709, 0.1158, 0.9233]]}, "structure_after_r2scan": {"lattice_angstrom": [[9.228, 5.328, 0.0], [-9.228, 5.328, 0.0], [0.0, 0.0, 44.22]], "sites_fractional": [["Si", 0.0019, 0.4991, 0.6178], ["Si", 0.1663, 0.8346, 0.6216], ["Si", 0.9935, 0.9975, 0.6204], ["Si", 0.1612, 0.3272, 0.6201], ["Si", 0.3246, 0.6595, 0.6196], ["Si", 0.3323, 0.1662, 0.6199], ["Si", 0.4961, 0.4988, 0.62], ["Si", 0.6637, 0.8316, 0.6205], ["Si", 0.4977, 0.0004, 0.6212], ["Si", 0.6661, 0.3342, 0.6167], ["Si", 0.8298, 0.6605, 0.6181], ["Si", 0.8296, 0.1637, 0.6209], ["C", 0.1654, 0.6688, 0.6053], ["C", 0.3311, 0.9986, 0.6063], ["C", 0.1634, 0.1624, 0.6058], ["C", 0.3294, 0.4965, 0.6058], ["C", 0.4947, 0.8292, 0.6072], ["C", 0.4988, 0.334, 0.605], ["C", 0.6648, 0.6652, 0.606], ["C", 0.8285, 0.9978, 0.6054], ["C", 0.6648, 0.1661, 0.6058], ["C", 0.8349, 0.4988, 0.6043], ["C", 0.9973, 0.8305, 0.6071], ["C", 0.9964, 0.3302, 0.6054], ["Si", 0.167, 0.6678, 0.5627], ["Si", 0.3328, 0.9994, 0.5634], ["Si", 0.1658, 0.1657, 0.5632], ["Si", 0.3326, 0.4992, 0.563], ["Si", 0.4988, 0.8324, 0.5636], ["Si", 0.4992, 0.3333, 0.5626], ["Si", 0.6663, 0.6667, 0.5629], ["Si", 0.8324, 0.9998, 0.5631], ["Si", 0.6664, 0.1662, 0.563], ["Si", 0.8341, 0.4998, 0.562], ["Si", 0.9999, 0.8332, 0.5634], ["Si", 0.999, 0.3321, 0.5629], ["C", 0.1667, 0.5, 0.5487], ["C", 0.3333, 0.8333, 0.5487], ["C", 0.1667, 1.0, 0.5487], ["C", 0.3333, 0.3333, 0.5487], ["C", 0.5, 0.6667, 0.5487], ["C", 0.5, 0.1667, 0.5487], ["C", 0.6667, 0.5, 0.5487], ["C", 0.8333, 0.8333, 0.5487], ["C", 0.6667, 1.0, 0.5487], ["C", 0.8333, 0.3333, 0.5487], ["C", 0.0, 0.6667, 0.5487], ["C", 0.0, 0.1667, 0.5487], ["Si", 0.1667, 0.5, 0.5058], ["Si", 0.3333, 0.8333, 0.5058], ["Si", 0.1667, 1.0, 0.5058], ["Si", 0.3333, 0.3333, 0.5058], ["Si", 0.5, 0.6667, 0.5058], ["Si", 0.5, 0.1667, 0.5058], ["Si", 0.6667, 0.5, 0.5058], ["Si", 0.8333, 0.8333, 0.5058], ["Si", 0.6667, 1.0, 0.5058], ["Si", 0.8333, 0.3333, 0.5058], ["Si", 0.0, 0.6667, 0.5058], ["Si", 0.0, 0.1667, 0.5058], ["C", 0.1667, 0.6667, 0.4916], ["C", 0.3333, 0.0, 0.4916], ["C", 0.1667, 0.1667, 0.4916], ["C", 0.3333, 0.5, 0.4916], ["C", 0.5, 0.8333, 0.4916], ["C", 0.5, 0.3333, 0.4916], ["C", 0.6667, 0.6667, 0.4916], ["C", 0.8333, 0.0, 0.4916], ["C", 0.6667, 0.1667, 0.4916], ["C", 0.8333, 0.5, 0.4916], ["C", 0.0, 0.8333, 0.4916], ["C", 0.0, 0.3333, 0.4916], ["Si", 0.1667, 0.6667, 0.4489], ["Si", 0.3333, 0.0, 0.4489], ["Si", 0.1667, 0.1667, 0.4489], ["Si", 0.3333, 0.5, 0.4489], ["Si", 0.5, 0.8333, 0.4489], ["Si", 0.5, 0.3333, 0.4489], ["Si", 0.6667, 0.6667, 0.4489], ["Si", 0.8333, 0.0, 0.4489], ["Si", 0.6667, 0.1667, 0.4489], ["Si", 0.8333, 0.5, 0.4489], ["Si", 0.0, 0.8333, 0.4489], ["Si", 0.0, 0.3333, 0.4489], ["C", 1.0, 0.5, 0.4348], ["C", 0.1667, 0.8333, 0.4348], ["C", 0.0, 0.0, 0.4348], ["C", 0.1667, 0.3333, 0.4348], ["C", 0.3333, 0.6667, 0.4348], ["C", 0.3333, 0.1667, 0.4348], ["C", 0.5, 0.5, 0.4348], ["C", 0.6667, 0.8333, 0.4348], ["C", 0.5, 1.0, 0.4348], ["C", 0.6667, 0.3333, 0.4348], ["C", 0.8333, 0.6667, 0.4348], ["C", 0.8333, 0.1667, 0.4348], ["Si", 1.0, 0.5, 0.392], ["Si", 0.1667, 0.8333, 0.392], ["Si", 0.0, 0.0, 0.392], ["Si", 0.1667, 0.3333, 0.392], ["Si", 0.3333, 0.6667, 0.392], ["Si", 0.3333, 0.1667, 0.392], ["Si", 0.5, 0.5, 0.392], ["Si", 0.6667, 0.8333, 0.392], ["Si", 0.5, 1.0, 0.392], ["Si", 0.6667, 0.3333, 0.392], ["Si", 0.8333, 0.6667, 0.392], ["Si", 0.8333, 0.1667, 0.392], ["C", 0.1667, 0.6667, 0.3777], ["C", 0.3333, 0.0, 0.3777], ["C", 0.1667, 0.1667, 0.3777], ["C", 0.3333, 0.5, 0.3777], ["C", 0.5, 0.8333, 0.3777], ["C", 0.5, 0.3333, 0.3777], ["C", 0.6667, 0.6667, 0.3777], ["C", 0.8333, 0.0, 0.3777], ["C", 0.6667, 0.1667, 0.3777], ["C", 0.8333, 0.5, 0.3777], ["C", 0.0, 0.8333, 0.3777], ["C", 0.0, 0.3333, 0.3777], ["H", 0.1667, 0.6667, 0.3535], ["H", 0.3333, 0.0, 0.3535], ["H", 0.1667, 0.1667, 0.3535], ["H", 0.3333, 0.5, 0.3535], ["H", 0.5, 0.8333, 0.3535], ["H", 0.5, 0.3333, 0.3535], ["H", 0.6667, 0.6667, 0.3535], ["H", 0.8333, 0.0, 0.3535], ["H", 0.6667, 0.1667, 0.3535], ["H", 0.8333, 0.5, 0.3535], ["H", 0.0, 0.8333, 0.3535], ["H", 0.0, 0.3333, 0.3535], ["Si", 1.0, 0.5022, 0.9986], ["Si", 0.1651, 0.8315, 0.0007], ["Si", 0.0007, 0.001, 0.9992], ["Si", 0.1714, 0.3372, 0.9973], ["Si", 0.3385, 0.6776, 0.0004], ["Si", 0.337, 0.1628, 0.9987], ["Si", 0.5065, 0.503, 0.9995], ["Si", 0.6698, 0.833, 0.0009], ["Si", 0.5033, 0.0017, 0.003], ["Si", 0.6684, 0.3404, 0.0005], ["Si", 0.8322, 0.6662, 0.0017], ["Si", 0.8355, 0.1676, 0.9993], ["C", 0.167, 0.6657, 0.014], ["C", 0.334, 0.9978, 0.015], ["C", 0.1706, 0.1694, 0.0124], ["C", 0.3378, 0.506, 0.0115], ["C", 0.5052, 0.8363, 0.0154], ["C", 0.4991, 0.3328, 0.014], ["C", 0.6676, 0.6681, 0.0156], ["C", 0.835, 0.002, 0.0138], ["C", 0.6698, 0.1717, 0.0133], ["C", 0.8363, 0.5011, 0.0151], ["C", 0.9999, 0.8342, 0.0143], ["C", 0.0028, 0.3351, 0.0122], ["Si", 0.1662, 0.6659, 0.0568], ["Si", 0.3329, 0.9996, 0.0572], ["Si", 0.1675, 0.1673, 0.0559], ["Si", 0.3342, 0.501, 0.056], ["Si", 0.5007, 0.8332, 0.0576], ["Si", 0.4993, 0.3329, 0.0567], ["Si", 0.6666, 0.6668, 0.0574], ["Si", 0.8338, 0.0003, 0.0567], ["Si", 0.6675, 0.1682, 0.0568], ["Si", 0.834, 0.5, 0.0572], ["Si", 0.9997, 0.8334, 0.0569], ["Si", 0.0006, 0.3335, 0.056], ["C", 0.1667, 0.5, 0.0711], ["C", 0.3333, 0.8333, 0.0711], ["C", 0.1667, 1.0, 0.0711], ["C", 0.3333, 0.3333, 0.0711], ["C", 0.5, 0.6667, 0.0711], ["C", 0.5, 0.1667, 0.0711], ["C", 0.6667, 0.5, 0.0711], ["C", 0.8333, 0.8333, 0.0711], ["C", 0.6667, 1.0, 0.0711], ["C", 0.8333, 0.3333, 0.0711], ["C", 0.0, 0.6667, 0.0711], ["C", 0.0, 0.1667, 0.0711], ["Si", 0.1667, 0.5, 0.1139], ["Si", 0.3333, 0.8333, 0.1139], ["Si", 0.1667, 1.0, 0.1139], ["Si", 0.3333, 0.3333, 0.1139], ["Si", 0.5, 0.6667, 0.1139], ["Si", 0.5, 0.1667, 0.1139], ["Si", 0.6667, 0.5, 0.1139], ["Si", 0.8333, 0.8333, 0.1139], ["Si", 0.6667, 1.0, 0.1139], ["Si", 0.8333, 0.3333, 0.1139], ["Si", 0.0, 0.6667, 0.1139], ["Si", 0.0, 0.1667, 0.1139], ["C", 0.1667, 0.6667, 0.1281], ["C", 0.3333, 0.0, 0.1281], ["C", 0.1667, 0.1667, 0.1281], ["C", 0.3333, 0.5, 0.1281], ["C", 0.5, 0.8333, 0.1281], ["C", 0.5, 0.3333, 0.1281], ["C", 0.6667, 0.6667, 0.1281], ["C", 0.8333, 0.0, 0.1281], ["C", 0.6667, 0.1667, 0.1281], ["C", 0.8333, 0.5, 0.1281], ["C", 0.0, 0.8333, 0.1281], ["C", 0.0, 0.3333, 0.1281], ["Si", 0.1667, 0.6667, 0.1708], ["Si", 0.3333, 0.0, 0.1708], ["Si", 0.1667, 0.1667, 0.1708], ["Si", 0.3333, 0.5, 0.1708], ["Si", 0.5, 0.8333, 0.1708], ["Si", 0.5, 0.3333, 0.1708], ["Si", 0.6667, 0.6667, 0.1708], ["Si", 0.8333, 0.0, 0.1708], ["Si", 0.6667, 0.1667, 0.1708], ["Si", 0.8333, 0.5, 0.1708], ["Si", 0.0, 0.8333, 0.1708], ["Si", 0.0, 0.3333, 0.1708], ["C", 1.0, 0.5, 0.1849], ["C", 0.1667, 0.8333, 0.1849], ["C", 0.0, 0.0, 0.1849], ["C", 0.1667, 0.3333, 0.1849], ["C", 0.3333, 0.6667, 0.1849], ["C", 0.3333, 0.1667, 0.1849], ["C", 0.5, 0.5, 0.1849], ["C", 0.6667, 0.8333, 0.1849], ["C", 0.5, 1.0, 0.1849], ["C", 0.6667, 0.3333, 0.1849], ["C", 0.8333, 0.6667, 0.1849], ["C", 0.8333, 0.1667, 0.1849], ["Si", 1.0, 0.5, 0.2278], ["Si", 0.1667, 0.8333, 0.2278], ["Si", 0.0, 0.0, 0.2278], ["Si", 0.1667, 0.3333, 0.2278], ["Si", 0.3333, 0.6667, 0.2278], ["Si", 0.3333, 0.1667, 0.2278], ["Si", 0.5, 0.5, 0.2278], ["Si", 0.6667, 0.8333, 0.2278], ["Si", 0.5, 1.0, 0.2278], ["Si", 0.6667, 0.3333, 0.2278], ["Si", 0.8333, 0.6667, 0.2278], ["Si", 0.8333, 0.1667, 0.2278], ["C", 0.1667, 0.6667, 0.242], ["C", 0.3333, 0.0, 0.242], ["C", 0.1667, 0.1667, 0.242], ["C", 0.3333, 0.5, 0.242], ["C", 0.5, 0.8333, 0.242], ["C", 0.5, 0.3333, 0.242], ["C", 0.6667, 0.6667, 0.242], ["C", 0.8333, 0.0, 0.242], ["C", 0.6667, 0.1667, 0.242], ["C", 0.8333, 0.5, 0.242], ["C", 0.0, 0.8333, 0.242], ["C", 0.0, 0.3333, 0.242], ["H", 0.1667, 0.6667, 0.2662], ["H", 0.3333, 0.0, 0.2662], ["H", 0.1667, 0.1667, 0.2662], ["H", 0.3333, 0.5, 0.2662], ["H", 0.5, 0.8333, 0.2662], ["H", 0.5, 0.3333, 0.2662], ["H", 0.6667, 0.6667, 0.2662], ["H", 0.8333, 0.0, 0.2662], ["H", 0.6667, 0.1667, 0.2662], ["H", 0.8333, 0.5, 0.2662], ["H", 0.0, 0.8333, 0.2662], ["H", 0.0, 0.3333, 0.2662], ["B", 0.1457, 0.855, 0.8794], ["Sc", 0.8517, 0.7483, 0.8375], ["O", 0.3047, 0.4676, 0.8033], ["O", 0.9673, 0.2813, 0.719], ["B", 0.1389, 0.9855, 0.8341], ["Sc", 0.8192, 0.1129, 0.7485], ["O", 0.2484, 0.3169, 0.9118], ["O", 0.4665, 0.8044, 0.7051], ["O", 0.7338, 0.9854, 0.9231], ["B", 0.9017, 0.7032, 0.7748], ["O", 0.7235, 0.7608, 0.9165], ["B", 0.3234, 0.2586, 0.8996], ["O", 0.74, 0.8385, 0.8252], ["O", 0.7724, 0.6498, 0.8752], ["O", 0.1453, 0.43, 0.8453], ["O", 0.9651, 0.0368, 0.7671], ["O", 0.4799, 0.8681, 0.8178], ["O", 0.3491, 0.7268, 0.9634], ["Sc", 0.6422, 0.993, 0.6859], ["O", 0.2883, 0.1179, 0.9069], ["B", 0.0588, 0.0336, 0.7862], ["O", 0.5948, 0.7385, 0.7804], ["O", 0.9994, 0.9943, 0.9626], ["O", 0.5091, 0.1564, 0.8766], ["O", 0.4425, 0.1464, 0.7794], ["O", 0.9361, 0.4852, 0.7267], ["O", 0.5766, 0.3382, 0.8375], ["O", 0.6261, 0.652, 0.7115], ["O", 0.3944, 0.8457, 0.755], ["B", 0.413, 0.8631, 0.9504], ["O", 0.7396, 0.473, 0.6999], ["O", 0.0013, 0.8246, 0.6954], ["O", 0.0194, 0.5101, 0.6554], ["O", 0.1446, 0.1406, 0.715], ["O", 0.2169, 0.5184, 0.9219], ["B", 0.7536, 0.1104, 0.9361], ["O", 0.6715, 0.3706, 0.9631], ["O", 0.2757, 0.0294, 0.8235], ["O", 0.3775, 0.8842, 0.9225], ["O", 0.7028, 0.192, 0.9218], ["Sc", 0.8316, 0.4163, 0.9286], ["O", 0.0852, 0.9238, 0.8617], ["Sc", 0.0628, 0.939, 0.7344], ["B", 0.9161, 0.3306, 0.7987], ["O", 0.3703, 0.6224, 0.7418], ["O", 0.1846, 0.0384, 0.7736], ["B", 0.1618, 0.4064, 0.8165], ["O", 0.2486, 0.8306, 0.8676], ["O", 0.6631, 0.8242, 0.9642], ["Sc", 0.6535, 0.3181, 0.7979], ["O", 0.0412, 0.7279, 0.7779], ["Sc", 0.0036, 0.1641, 0.6837], ["B", 0.7982, 0.4618, 0.7281], ["B", 0.0819, 0.6896, 0.8047], ["O", 0.5115, 0.0103, 0.6573], ["O", 0.8247, 0.9859, 0.7091], ["B", 0.3716, 0.3847, 0.7959], ["O", 0.7015, 0.9873, 0.7903], ["O", 0.1452, 0.3188, 0.6564], ["O", 0.3481, 0.1796, 0.6562], ["O", 0.3971, 0.2037, 0.7198], ["Sc", 0.4869, 0.329, 0.6818], ["O", 0.5387, 0.5065, 0.9631], ["O", 0.8158, 0.2655, 0.7763], ["B", 0.1417, 0.8606, 0.6877], ["O", 0.8255, 0.1531, 0.658], ["O", 0.0344, 0.9897, 0.8165], ["Sc", 0.8002, 0.8053, 0.6876], ["Sc", 0.1528, 0.6605, 0.9285], ["O", 0.8052, 0.6404, 0.9654], ["O", 0.7161, 0.4412, 0.7523], ["O", 0.0917, 0.8144, 0.9076], ["O", 0.8154, 0.6295, 0.6564], ["O", 0.9808, 0.5204, 0.8981], ["B", 0.7625, 0.4959, 0.6697], ["B", 0.3149, 0.1267, 0.7929], ["O", 0.4982, 0.4397, 0.7818], ["Sc", 0.4225, 0.9869, 0.8461], ["B", 0.2186, 0.4003, 0.9311], ["B", 0.6842, 0.8479, 0.7993], ["O", 0.3417, 0.1356, 0.9621], ["O", 0.1801, 0.3457, 0.9607], ["B", 0.147, 0.5471, 0.6702], ["O", 0.6983, 0.5209, 0.9211], ["O", 0.1421, 0.5154, 0.7001], ["B", 0.0118, 0.4234, 0.7157], ["O", 0.1603, 0.8262, 0.9638], ["O", 0.7942, 0.6389, 0.7957], ["Sc", 0.3746, 0.689, 0.7871], ["O", 0.4958, 0.4993, 0.6572], ["O", 0.5069, 0.9919, 0.9652], ["O", 0.8708, 0.7537, 0.749], ["O", 0.2865, 0.6236, 0.6574], ["B", 0.6004, 0.9974, 0.8083], ["O", 0.8807, 0.395, 0.8214], ["O", 0.2339, 0.9172, 0.7121], ["Sc", 0.0327, 0.5253, 0.8531], ["B", 0.5113, 0.2802, 0.8637], ["Sc", 0.6421, 0.6021, 0.7564], ["B", 0.2884, 0.2388, 0.7162], ["Sc", 0.4276, 0.5915, 0.6956], ["O", 0.048, 0.3337, 0.7964], ["B", 0.7317, 0.6467, 0.9037], ["O", 0.2947, 0.2427, 0.8038], ["O", 0.6615, 0.8272, 0.6578], ["O", 0.6802, 0.3651, 0.6545], ["Sc", 0.1434, 0.9785, 0.9389], ["Sc", 0.4324, 0.0441, 0.7379], ["O", 0.1841, 0.6507, 0.8057], ["B", 0.673, 0.5216, 0.9536], ["O", 0.8325, 0.169, 0.9621], ["O", 0.6092, 0.1182, 0.8193], ["O", 0.6344, 0.0908, 0.7258], ["O", 0.9951, 0.5114, 0.961], ["B", 0.712, 0.8554, 0.935], ["O", 0.4359, 0.3349, 0.8797], ["O", 0.1745, 0.8358, 0.6589], ["O", 0.012, 0.6873, 0.831], ["B", 0.4098, 0.7618, 0.7332], ["O", 0.9757, 0.9927, 0.6569], ["O", 0.3462, 0.3797, 0.7071], ["Sc", 0.4719, 0.112, 0.9236]]}, "definitions": "The barrier for holes is the channel's valence edge less the insulator's, and that for electrons is the insulator's conduction edge less the channel's. By our own rule, the glass's valence edge passes over one filled level for every 20 anions, which in oxides usually puts it 0.2 to 0.7 eV under the highest, and with nitrogen can put it further. Its conduction edge passes over up to as many empty levels that are spread over fewer than ten atoms.", "run_times": ["r²SCAN and HSE06 on the channel's crystal (8 atoms): 8 s on 16 vCPUs (Intel Xeon).", "melt, quench and vibrations of the glass with PET-MAD, 6 runs (120 atoms): 2,357 to 3,299 s each on 4 vCPUs (AMD EPYC).", "r²SCAN relaxation of the glass in the DFT code, 6 runs (120 atoms): 150 to 556 s each on 16 vCPUs (AMD EPYC).", "levels of the glass in the DFT code, once with HSE06 and twice with dielectric-dependent PBE0, 6 runs (120 atoms): 279 to 596 s each on 16 vCPUs (AMD EPYC, Intel Xeon).", "melt and quench of the insulator on the channel with PET-MAD, 10 runs (290 atoms): 1,171 to 2,320 s each on 16 vCPUs (AMD EPYC, Intel Xeon).", "r²SCAN relaxation of the stack in the DFT code, 10 runs (386 atoms): 237 to 563 s each on 16 vCPUs (AMD EPYC, Intel Xeon)."]}